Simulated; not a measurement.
{"formula": "Pu4AsBr5", "space_group": "C2/m", "property": "relaxed structure and formation energy", "method": {"name": "r²SCAN+rVV10", "program": "dft", "known_error": "On compounds of Pa to Cm in our tests, with or without rVV10, it missed over 50 measured formation enthalpies by 0.07 to 0.08 eV per atom and 147 volumes by 2.2% on average."}, "notes": ["A learned potential took the relaxation's first steps, and DFT finished it. No distortion of lower symmetry was looked for, except any that an order of spins or orbitals brings, so the crystal may be unstable against one.", "The values with spin–orbit coupling rest on a further run, with no atom moved and the spins started along c. All the others leave it out. With Pa to Cm we haven't tested the coupling's effect on the formation energy against measurement, and it can differ much between functionals and between programs.", "The hull is built from a list of measured and predicted phases of these elements, in the same method. Most of those were relaxed by a learned potential and then loosely by DFT, which in a few left the potential's cell as it was.", "In our tests the cohesive energies of Th to Cm missed by up to 1 eV per atom.", "The density takes Pu's mass number as 244.", "The states at the Fermi level are averaged over about 0.1 eV.", "A label such as Pu1 counts that element's sites, in the structure's order.", "Our list of phases has no other structure of this formula, so none was compared.", "A partly filled 5f shell has several states in r²SCAN, and a calculation can end in one that is up to 0.1 eV per atom above the lowest, with another gap and another ranking of the magnetic orders. In our tests, r²SCAN's volumes for metals with moments on plutonium ran from 6% too small to 10% too large.", "The moments on plutonium are the spins alone, without the orbital moment, which opposes the spin and is usually as large or larger. The real moments on plutonium, and their order, may be quite different, and in many such metals they vanish. With five 5f electrons plutonium's real moment is about 1 μB at most, and with six it is zero, so a larger spin here doesn't mean a larger real moment.", "Plutonium has no stable isotope, so this crystal is radioactive.", "DFT can miss strong correlation in the 5f bands of plutonium, so the real states at the Fermi level may be quite different.", "Without a U, r²SCAN+rVV10 can turn an insulating oxide or halide with moments into a metal.", "r²SCAN+rVV10 can give a metal moments that are too large, or that the real one lacks, and can choose the wrong order."], "caution": "Some of these results are doubtful; see the notes after them.", "values": {"formation_energy_eV_per_atom": -1.644, "energy_above_hull_meV_per_atom": 17, "cohesive_energy_eV_per_atom": 4.17, "band_gap_eV": 0.0, "states_at_fermi_level_per_eV_per_atom": 1.18, "unenhanced_sommerfeld_coefficient_mJ_per_K2_per_mol_of_atoms": 2.79, "density_g_per_cm3": 7.95, "volume_Å3_per_atom": 30.32, "magnetic_order": "antiferromagnetic", "kind_of_order_is_decided_in_this_method": false, "net_moment_μB_per_formula_unit": 0.0, "formation_energy_with_spin_orbit_eV_per_atom": -1.575, "band_gap_with_spin_orbit_eV": 0.0, "states_at_fermi_level_with_spin_orbit_per_eV_per_atom": 1.14, "dimensions_of_bonding": 3, "is_polar": false, "nearest_neighbours_Å": {"Pu–As": 2.87, "Pu–Br": 2.92}, "neighbours": {"Pu1": "1 As at 2.95 Å and 5 Br (4 at 3.03 and 1 at 3.07 Å) [PuAsBr₅ octahedron, angles 77 to 103°]", "Pu2": "2 As at 2.87 Å and 4 Br (1 at 2.92, 1 at 2.99 and 2 at 3.02 Å) [PuAs₂Br₄ octahedron, angles 82 to 93°]", "As": "6 Pu (4 at 2.87 and 2 at 2.95 Å)", "Br1": "4 Pu at 3.02 Å", "Br2": "3 Pu (1 at 2.92 and 2 at 3.03 Å)", "Br3": "4 Pu (1 at 2.99, 2 at 3.03 and 1 at 3.07 Å)"}, "shortest_distances_of_other_pairs_Å": {"Pu–Pu": 3.79}, "lowest_mixture_of_other_formulas": [{"formula": "Pu3Br7", "space_group": "P6_3mc", "share_of_atoms": 0.714, "formation_energy_eV_per_atom": -1.907, "structure_is_from": "Alexandria"}, {"formula": "Pu4As3", "space_group": "I-43d", "share_of_atoms": 0.233, "formation_energy_eV_per_atom": -1.283, "structure_is_by_analogy": true}, {"formula": "Pu", "share_of_atoms": 0.052}], "energy_above_that_mixture_meV_per_atom": 17}, "structure": {"cell": {"a": 17.863, "b": 4.042, "c": 8.569, "beta": 101.49}, "sites": [["Pu", "4i", 0.1684, 0, 0.0501], ["Pu", "4i", 0.4931, 0, 0.759], ["As", "2a", 0, 0, 0], ["Br", "2c", 0, 0, 0.5], ["Br", "4i", 0.3261, 0, 0.6845], ["Br", "4i", 0.3376, 0, 0.2158]], "relaxed_in": "r²SCAN+rVV10", "before_relaxation": {"source": "a calculated one from the Alexandria database", "space_group": "C2/m", "cell": {"a": 18.148, "b": 4.101, "c": 8.467, "beta": 101.64}, "sites": [["Pu", "4i", 0.1624, 0, 0.0681], ["Pu", "4i", 0.498, 0, 0.761], ["As", "2a", 0, 0, 0], ["Br", "2c", 0, 0, 0.5], ["Br", "4i", 0.3315, 0, 0.675], ["Br", "4i", 0.3318, 0, 0.1863]]}}, "notes_on_the_results": {"notes": ["Through its 1 As and 5 Br, Pu1 shares edges with 8 Pu, and corners with 2 Pu (Pu–As/Br–Pu 157 to 180°). Through its 2 As and 4 Br, Pu2 shares edges with 8 Pu, and corners with 5 Pu (Pu–As/Br–Pu 157 to 180°).", "The formation energy is relative to distorted δ-Pu (not its usual form, antiferromagnetic in r²SCAN+rVV10, unlike the real metal), grey As and solid Br₂.", "The magnetic order is undecided, since the lowest states are too close to rank with confidence."]}, "run_times": {"relaxation_and_ground_state": ["The learned potential PET-OMat, first guess at the structure, which DFT may not use (10 atoms): 13 s on 4 vCPUs (AMD EPYC).", "r²SCAN+rVV10 single point (10 atoms, 36 k-points, spin-polarised): 7.2 min on 4 vCPUs (Intel Xeon).", "r²SCAN+rVV10 single point, 34 runs (spin-polarised): from 20 s (10 atoms, 108 k-points, light settings) to 8.6 min (20 atoms, 54 k-points, light settings) on 16 vCPUs, summing to 85 min.", "r²SCAN+rVV10 relaxation, with its SCF unconverged (10 atoms, 150 k-points, spin-polarised): 3.1 min on 16 vCPUs (Intel Xeon).", "r²SCAN+rVV10 relaxation, 2 runs (spin-polarised): 35 min (10 atoms, 150 k-points, 10 steps) and 84 min (40 atoms, 40 k-points, 7 steps) on 16 vCPUs (Intel Xeon).", "r²SCAN+rVV10 single point with band energies (20 atoms, 144 k-points, bands at 131 k-points, spin-polarised): 6.3 min on 16 vCPUs (Intel Xeon).", "r²SCAN+rVV10 single point with density of states (20 atoms, 40 k-points, 320-point k-mesh for the density of states, spin-polarised): 3.0 min on 16 vCPUs (Intel Xeon).", "r²SCAN+rVV10+SOC single point with density of states (20 atoms, 40 k-points, 320-point k-mesh for the density of states): 31 min on 16 vCPUs (AMD EPYC).", "Together these used 67 vCPU-hours."]}}